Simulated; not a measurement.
{"formula": "TiMo3N4", "space_group": "Pm-3m", "property": "vacancy", "of": {"defect": "N vacancy", "charge": 0}, "method": {"name": "r²SCAN supercell, relaxed in a fixed cell", "program": "dft", "known_error": "In 25 pure metals the vacancy's energy was 0.3 eV from the measured one on average and up to 1.1 eV off; no alloy or metallic compound was checked, and of magnetic compounds only two oxides, whose O vacancies were 0.3 and 0.9 eV too high."}, "notes": ["Those differ slightly, which adds to the error of any difference between the runs, and can by itself fail a check.", "An element's sites are numbered in the order in which the structure lists them."], "caution": "The crystal's structure or ground state is in some doubt; see the notes after the results.", "values": {"formation_energy_with_its_atom_put_in_its_element_eV": null, "element_as": null, "change_of_net_moment_muB": null}, "structure": {"cell": {"a": 4.32}, "sites": [["Ti", "1a", 0, 0, 0], ["Mo", "3c", 0, 0.5, 0.5], ["N", "1b", 0.5, 0.5, 0.5], ["N", "3d", 0.5, 0, 0]], "relaxed_in": "r²SCAN", "starting_structure": "an ordered model of a disordered alloy, made by putting other elements into a structure from the Materials Project or the Crystallography Open Database and relaxing it with the learned potential PET-OMat"}, "ground_state": {"method": "r²SCAN", "program": "dft", "energy_above_hull_meV_per_atom": 311, "magnetic_order": "ferrimagnetic"}, "notes_on_the_results": {"notes": ["Its energy isn't settled. The crystal itself has a lower form, into which the defect lets it relax. With the atom put back, the supercell of 72 atoms relaxes to 111 meV per atom under the crystal, or 7.99 eV in all. There Mo has moved furthest, by 0.34 Å, and to within 0.1 Å the space group is R-3. In a supercell of 72 atoms that repeats every 9.7 Å, the calculation gave −0.66 eV for the vacancy on N1, against N₂ molecules. The vacancy is set against the supercell relaxed without it, which lies 7.99 eV under the undistorted crystal. The cell's net moment changed by −4.81 μB. A lone vacancy's energy in this crystal may be very different, so nothing here counts as a value. A learned potential (PET-OMat) finds the crystal itself ready to distort, as DFT does, so DFT started from the undistorted crystal. Other minima weren't looked for, and one may be lower.", "The remaining notes are on the crystal's structure and ground state.", "Only some starts reach its moments, and DFT often gives such a metal moments that the real one lacks, so this one's may not be real."]}, "run_times": {"this_property": ["The learned potential PET-OMat, relaxations of a supercell with a vacancy (71 atoms, 3 defect positions): 26 s on 16 vCPUs (AMD EPYC).", "r²SCAN relaxation in a fixed cell, 4 runs (3×3×3 k-mesh, spin-polarised): from 3.9 min (72 atoms, 9 steps) to 20 min (71 atoms, 19 steps) on 16 vCPUs, summing to 35 min.", "r²SCAN relaxation in a fixed cell, 2 runs (71 atoms, 3×3×3 k-mesh, spin-polarised): 39 min (16 steps) and 47 min (20 steps) on 16 vCPUs (AMD EPYC).", "r²SCAN single point, 3 runs (spin-polarised): from 60 s (8 atoms, 1,944 k-points) to 8.6 min (72 atoms, 6×6×6 k-mesh) on 16 vCPUs (AMD EPYC), summing to 18 min.", "r²SCAN single point (8 atoms, 243 k-points, spin-polarised): 2.0 min on 4 vCPUs (Intel Xeon).", "Together these used 37 vCPU-hours.", "Its runs, timed or not, include those on the perfect crystal, but not any shared ones behind its element's energy."]}}